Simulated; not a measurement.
{"formula": "PdPt2Al2", "space_group": "P4/mbm", "property": "optical response and colour of a metal", "method": {"name": "r²SCAN", "program": "dft", "known_error": "In our tests on 21 metals, its reflectance near 633 nm missed the measured one by 4 percentage points in the median, but by 19 to 28 in copper, TiN and AuAl₂, and in an earlier test by 38 in VN."}, "notes": ["The spectrum is that of independent particles, without local fields or spin–orbit coupling. The free electrons' damping isn't calculated, but taken as 0.1 eV. The transitions between bands are smeared by 0.1 eV, and their lifetimes, which would smooth peaks and dips, are left out.", "A reflectance is a flat surface's at normal incidence, and the colour is that of its mirror reflection in daylight. They and ε are means over polarisations. The film is free-standing and has that mean ε, and the sunlight is AM1.5G. The sphere is far smaller than the wavelength, and a value for a range is a mean over photon energy.", "The lowest plasmon is taken as the first energy at which ε₁ rises through zero with an ε₂ under 2, or under 5 if that zero is sharp. The strongest peak of energy loss can lie far higher. Over 8 eV ε₁ often grazes zero, so the plasmon can be many eV wide, and another zero could have counted. Its energy hasn't been tested against measurement."], "structure": {"cell": {"a": 7.326, "c": 2.79}, "sites": [["Pd", "2a", 0, 0, 0], ["Pt", "4g", 0.1381, 0.6381, 0], ["Al", "4h", 0.3393, 0.8393, 0.5]], "relaxed_in": "r²SCAN", "starting_structure": "a calculated one from the Alexandria database"}, "values": {"unscreened_plasma_energy_of_free_electrons_eV": 5.64, "least_unscreened_plasma_energy_over_polarisations_eV": 4.98, "polarisation_of_plasmon_and_onset": "along c", "lowest_plasmon_eV": 15.72, "interband_onset_eV": null, "reflectance_percent": {"450 nm": 53, "550 nm": 54, "633 nm": 55, "650 nm": 55}, "permittivity_at_633_nm": {"ε1": -2.2, "ε2": 18}, "interband_ε2": {"0.5 eV": 58, "0.75 eV": 36, "1 eV": 27, "1.25 eV": 21, "1.5 eV": 19, "2 eV": 18, "3 eV": 11, "5 eV": 6.8}, "plasmonic_quality_−ε1/ε2_at_633_nm": 0.12, "colour_CIELAB": {"L*": 78, "a*": 0, "b*": 2, "C*": 2}, "sunlight_absorbed_by_an_opaque_piece_percent": 38, "daylight_through_a_10_nm_film_percent": 25, "width_of_hyperbolic_range_eV": 0.0, "absorption_of_a_small_sphere_in_water_um2_per_um3": {"400 to 700 nm": 18, "700 to 1350 nm": 6.0}, "mean_interband_ε2_from_800_to_2500_nm": 29}, "ground_state": {"method": "r²SCAN", "program": "dft", "energy_above_hull_meV_per_atom": 68, "magnetic_order": "none"}, "notes_on_the_results": {"notes": ["The free electrons' plasma energy is 5.64 eV (5.0 across c and 6.8 along c). The plasmon is given for light polarised along c, where the crystal conducts best. That polarisation's ε₁ first rises through zero at 2.43 eV, but with an ε₂ of 7.7 that is too damped to count as a plasmon. The lowest zero that is sharp, or has little loss, is the plasmon at 15.72 eV.", "For light polarised along c, the ε₂ of the transitions between bands is already over 1 at 0.3 eV, the lowest energy that is looked at, so no onset is given. A clear window, in which it stays under 1 just above the plasmon, is looked for only where the plasmon lies under 5 eV.", "At 633 nm, depending on the polarisation, it reflects 57% across c and 52% along c, a contrast of 5 points.", "The absorption of a small sphere of it in water has no strong, clear peak between 0.5 and 5 eV, but rises to 64 μm² per μm³ by 5 eV. The sphere's plasmon needs ε₁ near −3.5 and a small ε₂.", "From 3.79 eV to 6.58 eV, ε₁ is negative for one polarisation and positive for another, and that is the widest of several such stretches. But to count as hyperbolic it has to be larger in size than ε₂ in both, and no such range is 0.05 eV wide. Within that stretch it comes nearest at 5.28 eV, where ε is −1.1 + 6.5i across c and 1.3 + 5.9i along c."]}, "run_times": {"this_property": ["r²SCAN single point with independent-particle optics (10 atoms, 400 k-points, 200-point k-mesh for the optics, 138 bands, k·p interpolation between the k-points): 2.5 min on 4 vCPUs (Intel Xeon)."]}}